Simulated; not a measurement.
{"title": "Diffusion of In through hexagonal VN, by V vacancies", "series": ["Guests in hexagonal VN, on the V site", "In in conducting nitrides, on a metal's site"], "method": "Plane-wave PAW DFT in our DFT code, in a neutral periodic cell of the ideal crystal, of fixed size, at 0 K, with no zero-point energy or spin–orbit coupling. The learned potential PET-OMat-S 1.0 proposed starting structures, and gives none of the values. r²SCAN relaxed them with quicker settings: a 2×2×2 k-mesh, a smearing of 0.2 eV, coarser grids, larger cores for a host's late metals, and plane waves that fade out around 390 eV. r²SCAN's energies are single points at those structures, on a 6×6×6 mesh (interpolated from a coarser one) with that cutoff at 510 eV and a search for lower electronic and magnetic states, and are extrapolated from a smearing of 0.1 eV to none. PBEsol, RPBE and optB86b-vdW gave single points on the coarse mesh, with spin only where r²SCAN has moments and with those structures stretched to each one's own lattice, and take r²SCAN's correction for the mesh.", "search": "The potential found 10 forms and tried 40 paths between them. r²SCAN then made 7 relaxations, screened the saddles that could matter by single points, and made 5 climbing-image elastic bands, from bent starts. No saddle's vibrations were calculated. The search allows one vacancy, within 4.8 Å of the guest, and at most one host atom on a wrong site, so it leaves out clusters of vacancies. This is diffusion through the perfect lattice, while in a real film grain boundaries are often much faster.", "definitions": "The migration barrier is the highest saddle of the lowest path found on which the guest can travel without end, over the defect's lowest form. The pair has to travel as a whole, so the vacancy must also get round the guest, or leave it and come back. A binding energy is positive where the two attract. The activation energies are the highest saddle over the lone guest on its site, with and without the cost of making the vacancy, and hold at low temperature while few guests are paired. But where a vacancy costs less than the binding energy, most guests on these sites are paired in equilibrium, so the one with equilibrium vacancies counts from the pair, and equals the migration barrier. Clusters aren't allowed for. A guest that prefers another sort of site has to pay that difference too. A removed host atom goes to a reservoir at either of two limits. Each is where the host meets that pure element (body-centred cubic V; N₂ gas) or, if that comes first, where the other element's vacancies cost nothing. Each method has its own limits, which are named as in r²SCAN. These are outer bounds, which ignore antisites, the host's other compounds and any that the guest would form. A relaxation volume is by how much the defect would swell the crystal at a fixed shape (which the bulk modulus also assumes), and directions are on the conventional cell's three axes.", "known_errors": "Against measurements, the main method's activation energies with equilibrium vacancies, taken at a pure element's chemical potential or midway between the two and not at these records' narrower limits, were 51% off on average (2.25 eV, and at worst 101% too high, for Mo in MoSi₂) for 10 cases in TiC, ZrC, NbC, NiAl, MoSi₂, TiSi₂, CoSi₂ and TiN, and 9 were too high. That misses our mark for the values. The other functionals erred alike. The cell's size and the search's limits explain a part. The rest, which wasn't tested, is probably that real samples are off stoichiometry, and diffuse by clusters of defects or along boundaries. So diffusion in a real film may be many decades faster. The barrier wasn't checked apart from the other terms. In tests, a final mesh 1.6 times as dense moved 9 barriers by 0.01 eV on average (0.4% of their size, and 0.03 eV at most), and 21 vacancies' formation energies by 0.03 eV on average (1.4% of their size, and 0.13 eV at most). Cells of twice the size moved 14 barriers by 0.09 eV on average (3.0% of their size, and 0.39 eV at most), and 12 vacancies' formation energies by 0.07 eV on average (2.3% of their size, and 0.29 eV at most). VASP in our DFT code's place moved 7 barriers by 0.01 eV on average (0.3% of their size, and 0.02 eV at most), and 4 vacancies' formation energies by 0.01 eV on average (0.3% of their size, and 0.02 eV at most). The search can miss a lower path or form. Of 53 routes that a test searched again, twice as hard and with other potentials, 4 ended with a saddle or a resting form over 0.1 eV lower, and 2 with one that much higher, by up to 23% of the barrier. Binding energies are less sure in proportion. The denser mesh moved 7 of them by 0.03 eV on average (9% of their size, and 0.06 eV at most), and the larger cells moved 10 by 0.04 eV (10%, and 0.14 eV at most).", "doubts": ["Some of these results are doubtful; see the notes after them."], "host": {"name": "hexagonal VN", "structure": "WC type", "space_group": "P-6m2 (187)", "r²SCAN lattice constants, Å": [2.728, 2.728, 2.633], "r²SCAN bulk modulus, GPa": 359, "supercell": "128 sites, at least 10.53 Å from their images", "formation energy, eV per atom": {"r²SCAN": -1.35, "PBEsol": -1.38, "RPBE": -0.97, "optB86b-vdW": -1.37}, "r²SCAN mean Bader charges, e": {"V": 1.49, "N": -1.49}, "r²SCAN chemical potentials, in eV from the pure elements'": {"V-rich": {"V": 0.0, "N": -2.71}, "N-rich": {"V": -2.71, "N": 0.0}}}, "values": {"migration barrier, eV": {"r²SCAN": 2.53, "PBEsol": 2.76, "RPBE": 2.49, "optB86b-vdW": 2.65}, "vacancy's formation energy, eV": {"against pure V": {"r²SCAN": 4.66, "PBEsol": 4.79, "RPBE": 4.03, "optB86b-vdW": 4.69}, "V-rich": {"r²SCAN": 4.66, "PBEsol": 4.79, "RPBE": 4.03, "optB86b-vdW": 4.69}, "N-rich": {"r²SCAN": 1.95, "PBEsol": 2.03, "RPBE": 2.08, "optB86b-vdW": 1.96}}, "activation energy with equilibrium vacancies, eV": {"V-rich": {"r²SCAN": 6.38, "PBEsol": 6.84, "RPBE": 5.83, "optB86b-vdW": 6.63}, "N-rich": {"r²SCAN": 3.67, "PBEsol": 4.09, "RPBE": 3.88, "optB86b-vdW": 3.9}}, "binding energy of the lowest pair, eV": {"r²SCAN": 0.8, "PBEsol": 0.71, "RPBE": 0.69, "optB86b-vdW": 0.7}, "activation energy at a fixed concentration of vacancies, eV": {"r²SCAN": 1.73, "PBEsol": 2.05, "RPBE": 1.8, "optB86b-vdW": 1.94}, "r²SCAN binding energy of a pair 4.72 Å apart, partly with the quicker settings, eV": 0.11, "the path's highest hop that moves the guest": {"in which": "the guest moves 2.54 Å", "its top over the lowest pair, eV": {"r²SCAN": 1.32, "PBEsol": 1.48, "RPBE": 1.31, "optB86b-vdW": 1.43}}, "directions": "That barrier is for travel within the (0 0 1) plane or any equivalent. A vacancy that goes further than 4.8 Å from the guest wasn't tried, and might open more directions at that barrier.", "migration barrier in all three dimensions (an upper bound), eV": {"r²SCAN": 2.96, "PBEsol": 3.01, "RPBE": 2.74, "optB86b-vdW": 2.91}, "agreement": "r²SCAN, PBEsol, RPBE and optB86b-vdW put the migration barrier from 2.49 to 2.76 eV, a spread of 11% of r²SCAN's value."}, "rates": {"about": "Each is log₁₀ of a rate in s⁻¹, as ν exp(−E/kT) with that functional's energy. ν is 5.9 THz, the frequency in a sine-shaped well of the limiting hop's r²SCAN height, length and mass. That leaves out the entropy and the number of equivalent hops, which can add two or more decades, and an error of 0.1 eV is 0.75 decades at 400 °C.", "one pair's passages over the highest saddle": {"100 °C": {"r²SCAN": -21.4, "PBEsol": -24.5, "RPBE": -20.8, "optB86b-vdW": -23.0}, "400 °C": {"r²SCAN": -6.2, "PBEsol": -7.9, "RPBE": -5.9, "optB86b-vdW": -7.0}, "800 °C": {"r²SCAN": 0.9, "PBEsol": -0.2, "RPBE": 1.1, "optB86b-vdW": 0.4}}}, "the lowest form, in r²SCAN": {"form": "The guest is on a site of V, 0.1 Å from its centre. Empty site: V (2.6 Å from the guest).", "guest's nearest atoms' distances, Å": {"N": [2.14, 2.14, 2.2, 2.2, 2.23, 2.23], "V": [2.66, 2.66, 2.68]}, "guest's Bader charge, e": 1.54, "guest's Bader volume, Å³": 10.8, "guest's moment, μB": 0.01, "relaxation volume, Å³": 6.4, "atoms around the guest (x y z from it, Å)": "N 1.30 -0.87 -1.46; N 1.30 -0.87 1.46; N -0.08 1.70 -1.38; N -0.08 1.70 1.38; N -1.54 -0.81 -1.40; N -1.54 -0.81 1.40; V -0.09 0.01 -2.66; V -0.09 0.01 2.66; V 1.28 -2.35 0.00; V 1.31 2.46 0.00; V -1.48 -2.37 0.00; V -1.47 2.43 0.00; V -2.86 0.02 0.00; N -0.10 -3.13 -1.31; N -0.10 -3.13 1.31; N 2.62 1.69 -1.36; N 2.62 1.69 1.36; N -2.82 1.60 -1.31; N -2.82 1.60 1.31"}, "the highest saddle, in r²SCAN": {"on a hop in which": "an atom of V moves 2.64 Å", "that atom's nearest atoms' distances, Å": {"N": [1.85, 1.86, 2.15, 2.15, 2.4, 2.4], "V": [2.23]}, "guest's nearest atoms' distances, Å": {"N": [2.14, 2.14, 2.2, 2.2, 2.23, 2.23], "V": [2.67, 2.67, 2.69, 2.78]}, "guest's Bader charge, e": 1.53, "guest's Bader volume, Å³": 10.7, "guest's moment, μB": 0.04, "relaxation volume, Å³": 9.2, "atoms around the guest (x y z from it, Å)": "N -0.11 1.56 -1.47; N -0.11 1.56 1.47; N 1.43 -0.94 1.38; N 1.43 -0.94 -1.38; N -1.47 -0.91 -1.41; N -1.47 -0.91 1.41; V -0.04 -0.09 2.67; V -0.04 -0.09 -2.67; V -1.41 2.29 0.00; V 2.78 -0.13 0.00; V -2.80 -0.08 0.00; V -1.40 -2.45 0.00; V 1.36 -2.50 0.00; N 2.68 1.38 1.39; N 2.68 1.38 -1.39; N -2.77 1.49 -1.30; N -2.77 1.49 1.31; N -0.03 -3.23 -1.31; N -0.03 -3.23 1.31"}, "path": {"about": "Energies here are r²SCAN's with the quicker settings, over form A, which is the lowest with the final ones. These hops can be repeated without end, and each round advances the guest by 2.36 Å along [1 -1 0] on average.", "forms": {"A": {"energy, eV": 0.0, "form": "The guest is on a site of V, 0.1 Å from its centre. Empty site: V (2.6 Å from the guest)."}, "B": {"energy, eV": 0.73, "form": "The guest is on a site of V, 0.0 Å from its centre. Empty site: V (4.7 Å from the guest)."}}, "hops": [{"from": "A", "to": "B", "in which": "an atom of V moves 2.64 Å", "top, eV": 2.59}, {"from": "B", "to": "A", "in which": "an atom of V moves 2.64 Å", "top, eV": 2.59}, {"from": "A", "to": "A", "in which": "an atom of V moves 2.74 Å", "top, eV": 2.28}, {"from": "A", "to": "A", "in which": "the guest moves 2.54 Å", "top, eV": 1.4}]}, "notes_on_the_results": {"doubts": ["The final run for the highest saddle fell 0.12 eV into another electronic or magnetic state, and the atoms weren't relaxed again.", "The final run for another saddle fell 0.16 eV into another electronic or magnetic state, and the atoms weren't relaxed again."]}, "run_times": ["r²SCAN relaxation of the perfect supercell, in our DFT code (128 atoms): 50 s on 16 vCPUs (AMD EPYC).", "r²SCAN single points at the full cutoff, on the fine mesh with a search for lower electronic states, and on the coarse mesh, in our DFT code, 2 runs (127 to 128 atoms): 379 to 614 s each on 32 vCPUs (AMD EPYC).", "single points in PBEsol, RPBE, optB86b-vdW, in our DFT code, 2 runs (127 to 128 atoms): 97 to 128 s each on 8 vCPUs (AMD EPYC).", "relaxations of a reference crystal or molecule in each functional, in our DFT code, 8 runs (1 to 2 atoms): 8 to 26 s each on 8 vCPUs (AMD EPYC).", "a search for forms and paths with the learned potential PET-OMat-S 1.0, which only proposes structures (127 atoms): 552 s on 8 vCPUs (AMD EPYC).", "a stretch of the search for the lowest path, which is many r²SCAN relaxations and elastic bands, in our DFT code (127 atoms): 107 s on one H100.", "r²SCAN single points at the full cutoff, on the fine mesh with a search for lower electronic states, and on the coarse mesh, in our DFT code, 6 runs (127 to 128 atoms): 67 to 110 s each on one H100.", "single points in PBEsol, RPBE, optB86b-vdW, in our DFT code, 2 runs (127 to 128 atoms): 31 to 155 s each on one H100.", "a search for single sites' forms with the learned potential PET-OMat-S 1.0, which only proposes structures, 2 runs (127 to 128 atoms): 55 to 734 s each on 4 vCPUs (AMD EPYC, Intel Xeon).", "r²SCAN relaxations of one site, in our DFT code, 2 runs (127 to 128 atoms): 66 to 80 s each on 8 vCPUs (AMD EPYC, AMD EPYC 9755)."]}